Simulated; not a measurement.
{"subject": "Segregation of P to the coincidence interface of Mo(110) with Ti(0001)", "series": ["Guests at the coincidence interface of Mo(110) with Ti(0001), in which the guest changes", "P at the interfaces of Mo (bcc), in which the other material or the faces that meet changes"], "method": "Plane-wave PAW r²SCAN, at a cutoff of 450 eV, with no spin–orbit coupling, zero-point energy or entropy. The periodic cell has 146 sites and one guest for every 1.05 nm² of the interface, 7.7 Å from its images. Its size is fixed, and its second interface, whose atoms are held, is 13.4 Å away across the Mo. The learned potential PET-MAD proposed forms at the interface from 108 starts. r²SCAN relaxed 3 of those forms, mostly the likeliest to be lowest. The perfect crystal, in a cell of 128 sites, was searched likewise. The starts had the guest both on sites and in holes, and an atom that it replaces goes to the perfect crystal. A guest beside a vacancy wasn't tried, and a large one may lie lower there. Nor was it tried on the sites of the Ti or inside that, where it may lie lower. Relaxations ran to 0.015 eV/Å, looser than the program's default, on 3 k-points with a Gaussian smearing of 0.25 eV. Each energy is a single point on 24 k-points, at a smearing of 0.15 eV, with a search for lower electronic states, extrapolated to no smearing. In those the program solves a few k-points and interpolates to the rest, which isn't its default, and the search's trials take a coarser mesh. The other cells' meshes are about as dense. The other methods are such single points on r²SCAN's lowest structures, scaled to their own volume of Mo: PBEsol (330 eV, lengths × 0.9932) and RPBE (330 eV, lengths × 1.008). Neighbours are an element's atoms up to 1.25 times as far as its nearest. A Bader charge is left out where the program warned that the basins are ill-defined. A segregation energy is a form's energy less that of the guest's lowest form in the perfect crystal, so a negative one means that the interface binds it. Whether the guest would dissolve or precipitate isn't tested.", "known_errors": "In our tests on 6 cases at interfaces, twice the area moved the lowest segregation energy by 0.04 eV on average (8% of the mean size, and at most 0.11 eV), and the change in the work of separation by 0.07 eV on average (8% of the mean size, and at most 0.18 eV). Harder searches on other potentials found a form over 0.05 eV lower, in the bulk or at the interface, in none of 20 random cases, and on the faces in 4 of 20. None of those tests had a compound wire or SiO2. ", "lab_check": "Too few measurements could be compared to pass or fail our segregation energies at interfaces. Against the only one, a loosely measured enthalpy at Al's interface with Al₂O₃, r²SCAN bound the guest too weakly, by 57% of the measured size.", "clean_interface": {"method": "r²SCAN", "surface_cells_of_wire_and_partner": [15, 14], "angle_between_their_shortest_lattice_vectors_deg": 0.4, "wire_strain_percent": 0, "partner_principal_strains_percent": [1.4, -0.6], "wire_thickness_A": 13.4, "partner_thickness_A": 9.2, "wire_atoms_in_a_full_layer": 15, "wire_atoms_added_at_the_interface": 0, "wires_outer_layers": [{"atoms": 15, "spacing_from_the_partners_first_layer_A": 2.27}], "pairs_across_the_interface": {"Mo-Ti": {"shortest_A": 2.65, "within_3.77_A": {"pairs_per_nm2": 53.2, "mean_A": 3.0}}}, "work_of_separation_J_m2": 4.78, "work_of_parting_one_layer_within_the_wire_J_m2": 5.77, "partner": "Every layer of it has distorted, by 0.18 to 0.34 Å.", "found_by": "learned potentials' searches over translations and the number of the wire's atoms, with the lowest forms relaxed in r²SCAN. The orientation and termination were chosen, and the interface was kept sharp."}, "in_the_perfect_crystal": [{"form": "in place of Mo", "r²SCAN": {"site_without_the_guest": {"neighbours": "14 Mo at a mean 2.91 Å", "Voronoi_volume_A3": 15.6}, "guest_to_neighbours_A": {"Mo": [2.72, 2.72, 2.72, 2.72, 2.72, 2.72, 2.72, 2.72, 3.14, 3.14, 3.14, 3.14, 3.14, 3.14]}, "guest_Voronoi_volume_A3": 15.5, "largest_move_of_the_host_A": 0.01, "guest_Bader_charge_e": -1.04}}], "at_the_interface": [{"form": "interstitial, 0.7 Å from the plane, towards the Ti", "such_places_per_nm2": 0.95, "r²SCAN": {"nearest_site_of_the_clean_cell_A": 1.62, "guest_to_neighbours_A": {"Ti": [2.42, 2.44, 2.54, 2.54, 2.62], "Mo": [2.46, 2.53, 2.8, 2.82]}, "guest_Voronoi_volume_A3": 13.4, "largest_move_of_the_host_A": 0.88, "segregation_energy_eV": -2.78}}, {"form": "interstitial, 0.7 Å from the plane, towards the Ti", "such_places_per_nm2": 0.95, "r²SCAN": {"nearest_site_of_the_clean_cell_A": 1.37, "guest_to_neighbours_A": {"Ti": [2.41, 2.44, 2.54, 2.55, 2.65], "Mo": [2.48, 2.53, 2.8, 2.82]}, "guest_Voronoi_volume_A3": 13.5, "largest_move_of_the_host_A": 1.1, "segregation_energy_eV": -2.71}}, {"form": "in place of Mo, 1.2 Å from the plane", "such_places_per_nm2": 0.95, "r²SCAN": {"site_without_the_guest": {"neighbours": "10 Mo at a mean 2.88 Å and 3 Ti at a mean 2.87 Å", "Voronoi_volume_A3": 15.6}, "guest_to_neighbours_A": {"Ti": [2.58, 2.77, 2.85], "Mo": [2.58, 2.6, 2.65, 2.7, 2.84, 2.88, 2.98, 3.07, 3.17]}, "guest_Voronoi_volume_A3": 15.1, "largest_move_of_the_host_A": 0.18, "guest_Bader_charge_e": -1.29, "segregation_energy_eV": -1.03}}], "lowest_form": {"segregation_energy_eV": {"r²SCAN": -2.78, "PBEsol": -2.69, "RPBE": -2.43}, "agreement": "The methods agree on the sign. In r²SCAN, PBEsol and RPBE the interface binds the guest. They span 0.35 eV, or 13% of the largest."}, "cohesion": {"method": "The cell is parted between its two materials by 13 Å of vacuum, with a dipole correction, and relaxed. The change in the work of separation is the guest's energy on the faces less that in its lowest form at the interface (Rice and Wang's measure), so a positive one strengthens it and a negative one embrittles it. This is ideal brittle parting, with no plasticity, and it matters only as far as the guest gathers there. r²SCAN relaxed 8 of the potential's forms on the faces. The two materials stay joined at the cell's second interface.", "lab_check": "This sort missed its lab check, of the sign of a guest's effect on adhesion. With the guest in the lowest form that counted on either face, r²SCAN (in some cases r²SCAN+rVV10) had the right sign in 12 of 13 cases where it lowers a measured adhesion, and in 6 of 11 where it raises one (3 of 11 before we found values on oxides' faces unsound, and stopped counting them). With the guest kept on the wire's face those were 9 of 13 and 9 of 11. Most of the measurements are loose, and a bare face can be far more reactive than a real one.", "doubts": ["Some of these results are doubtful; see the notes after them."], "with_the_guest_on_the_face_of_the_wire": {"form": "added, 1.7 Å beyond the outermost plane of the face of Mo", "r²SCAN": {"guest_to_neighbours_A": {"Mo": [2.37, 2.37, 2.73, 2.73]}, "largest_move_of_the_host_A": 0.09, "guest_Bader_charge_e": -0.84, "change_in_work_function_eV": 0.16, "segregation_energy_eV": -2.48}, "change_in_work_of_separation_eV_per_guest": {"r²SCAN": 0.3, "PBEsol": 0.62, "RPBE": 0.08}, "at_this_coverage": {"r²SCAN": {"J_m2": 0.05, "percent_of_the_clean_work": 1.0}}, "agreement": "The methods agree on the sign. In r²SCAN, PBEsol and RPBE it raises the work of separation of the interface. They span 0.54 eV, or 87% of the largest."}, "with_the_guest_on_the_face_of_the_other_material": {"form": "added, 1.4 Å beyond the outermost plane of the face of Ti", "r²SCAN": {"guest_to_neighbours_A": {"Ti": [2.39, 2.4, 2.63, 2.68]}, "largest_move_of_the_host_A": 0.32, "change_in_work_function_eV": 0.27, "segregation_energy_eV": -2.24}, "change_in_work_of_separation_eV_per_guest": {"r²SCAN": 0.54, "PBEsol": 0.69, "RPBE": 0.24}, "at_this_coverage": {"r²SCAN": {"J_m2": 0.08, "percent_of_the_clean_work": 1.7}}, "agreement": "The methods agree on the sign. In r²SCAN, PBEsol and RPBE it raises the work of this parting, which isn't the easiest. They span 0.45 eV, or 65% of the largest."}, "notes_on_the_results": {"doubts": ["In r²SCAN and RPBE, on the faces, the cell without the guest is magnetic, which may be an artefact."]}}, "structure": {"about": "The lowest form at the interface, relaxed in r²SCAN, in Å, from the guest outwards. The interface is normal to z.", "cell": [[0.0, 7.718, 0.0], [-13.643, 0.0, 0.0], [-0.46, 0.285, 22.588]], "atoms": "P 0.00 0.00 0.00; Ti 0.60 -2.28 0.53; Ti -0.88 2.23 0.46; Mo 0.87 1.31 -1.90; Mo -0.98 -1.40 -1.86; Ti 2.49 0.25 0.44; Ti -2.46 -0.34 0.54; Ti 0.57 0.40 2.52; Mo 1.72 -1.26 -1.81; Mo -1.84 1.15 -1.80; Ti 1.70 2.96 0.46; Ti -1.22 -1.80 2.87; Ti -1.95 -3.02 0.38; Ti -2.19 1.08 2.84; Mo -0.06 -0.05 -4.07; Mo 3.57 1.32 -1.79; Mo -0.06 3.80 -1.83; Ti 3.46 -2.39 0.47; Mo -3.68 -1.41 -1.77; Ti -3.65 2.29 0.45; Ti 1.97 -2.63 2.86; Ti -0.13 3.28 2.90; Ti 2.81 2.22 2.80; Ti 3.81 -0.52 2.78; Mo 2.68 -0.03 -4.02; Mo -0.98 2.51 -4.04; Mo 0.85 -2.62 -4.04; Mo -2.80 -0.08 -4.02; Mo 4.47 -1.27 -1.78; Mo 2.65 -3.82 -1.80; Mo -2.79 3.72 -1.81; Ti -4.01 -1.28 2.78; Mo -4.60 1.17 -1.78; Mo 1.77 2.56 -4.06; Ti 4.42 2.66 0.47; Mo -1.90 -2.65 -4.05; Ti -0.52 1.32 5.08; Ti 0.46 -1.51 5.07; Ti 5.34 0.04 0.48; Ti -4.61 -2.79 0.47; Ti -5.45 -0.13 0.49; Ti -3.09 3.71 2.80; Ti 2.43 0.55 5.07; Ti -2.53 -0.71 5.16; Ti -5.02 1.42 2.81; Mo 3.57 -2.59 -3.98; Mo -3.69 2.48 -3.99; Ti 1.52 3.36 5.14; Mo 0.85 1.23 -6.24; Ti 4.79 -3.24 2.80; Ti -1.58 -3.52 5.14; Mo -0.98 -1.35 -6.24; Mo 4.49 2.54 -3.99; Ti -3.50 2.05 5.15; Ti 3.50 -2.14 5.15; Mo 1.77 -1.34 -6.24; Mo -1.89 1.23 -6.24; Ti 5.76 1.75 2.80; Mo -4.61 -2.65 -3.99; Mo 6.30 1.24 -1.77; Mo 5.40 -0.04 -3.98; Mo -5.51 -0.07 -3.98; Ti 6.27 -2.59 0.46; Mo -6.43 -1.35 -1.77; Mo 5.38 -3.87 -1.78; Ti -6.43 2.48 0.46; Mo -5.52 3.77 -1.78; Ti 4.37 2.83 5.09; Mo 3.59 1.23 -6.23; Ti 6.72 -0.96 2.80; Mo -0.06 -3.92 -6.24; Mo -3.71 -1.35 -6.23; Ti 5.33 0.15 5.11; Ti -4.46 -2.95 5.10; Ti 0.80 0.37 7.34; Ti -5.42 -0.25 5.11; Ti -5.98 -3.64 2.81; Ti -1.20 -1.59 7.45; Mo 4.50 -1.34 -6.22; Mo 2.68 -3.91 -6.23; Mo -4.62 1.22 -6.23; Ti -2.17 1.14 7.46; Mo -2.80 -3.92 -6.24; Mo 6.31 -2.62 -3.98; Mo -6.42 2.51 -3.98; Ti 1.84 -2.56 7.34; Ti -0.22 3.30 7.43; Ti 2.86 2.23 7.41; Ti 3.84 -0.58 7.44; Mo -0.06 -0.06 -8.46; Ti 6.30 -2.57 5.12; Ti -6.40 2.46 5.12; Ti -4.07 -1.22 7.43; Mo 2.68 -0.06 -8.45; Mo -0.98 2.51 -8.46; Mo 0.85 -2.63 -8.46; Mo -2.80 -0.07 -8.47; Ti -3.12 3.83 7.44; Mo 6.31 1.23 -6.22; Mo 1.77 2.51 -8.46; Mo -6.42 -1.34 -6.22; Mo -1.89 -2.64 -8.47; Ti -5.03 1.44 7.44; Mo 5.41 -3.91 -6.22; Mo -5.52 -3.92 -6.22; Ti 4.80 -3.31 7.44; Ti 5.76 1.71 7.43; Mo 3.60 -2.63 -8.45; Mo -3.71 2.51 -8.47; Mo -0.52 0.17 9.73; Mo 4.51 2.51 -8.46; Mo 2.21 0.24 9.69; Mo 0.39 -2.38 9.70; Mo -4.62 -2.64 -8.47; Mo 5.41 -0.06 -8.46; Mo -5.52 -0.06 -8.47; Mo 1.30 2.79 9.69; Ti -6.93 -0.96 7.43; Ti -5.98 -3.62 7.43; Mo -1.43 2.71 9.74; Mo -3.23 0.13 9.69; Mo -2.32 -2.45 9.71; Mo 3.12 -2.30 9.72; Mo 0.86 1.21 -10.65; Mo -0.96 -1.38 -10.68; Mo 1.77 -1.35 -10.64; Mo -4.14 2.73 9.68; Mo 4.93 0.30 9.69; Mo 6.32 -2.63 -8.46; Mo 4.04 2.87 9.72; Mo -1.88 1.20 -10.68; Mo -6.42 2.52 -8.47; Mo -5.05 -2.38 9.67; Mo 3.58 1.25 -10.67; Mo -5.97 0.22 9.66; Mo -0.04 -3.95 -10.66; Mo -3.70 -1.36 -10.71; Mo 5.84 -2.29 9.67; Mo 2.67 -3.91 -10.65; Mo 4.49 -1.33 -10.68; Mo -4.61 1.22 -10.71; Mo -2.79 -3.94 -10.69; Mo -6.88 2.83 9.67; Mo 6.31 1.24 -10.70; Mo -6.43 -1.34 -10.71; Mo 5.40 -3.90 -10.69; Mo -5.52 -3.92 -10.71"}, "run_times": ["relaxations with the learned potential PET-MAD, which propose the guest's sites, 3 runs (128 to 146 atoms): 111 to 378 s each on 16 vCPUs (AMD EPYC).", "r²SCAN relaxation, 10 runs (128 to 147 atoms): 177 to 1,582 s each on 8 vCPUs (AMD EPYC, AMD EPYC 9755, Intel Xeon).", "r²SCAN single point, with a search for lower electronic states, in the DFT code, 5 runs (128 to 147 atoms): 340 to 17,195 s each on 16 vCPUs (AMD EPYC, AMD EPYC 9755, Intel Xeon).", "r²SCAN single point, with a search for lower electronic states, in the DFT code, 2 runs (128 to 146 atoms): 34 to 49 s each on one H200.", "PBEsol stresses of the perfect crystal, for its lattice, in the DFT code (1 atoms): 5 s on 16 vCPUs (AMD EPYC).", "PBEsol single point, with a search for lower electronic states, in the DFT code (128 atoms): 247 s on 16 vCPUs (AMD EPYC).", "PBEsol single point, with a search for lower electronic states, in the DFT code, 2 runs (128 to 146 atoms): 19 to 21 s each on one H200.", "RPBE stresses of the perfect crystal, for its lattice, in the DFT code (1 atoms): 4 s on 16 vCPUs (AMD EPYC).", "RPBE single point, with a search for lower electronic states, in the DFT code (128 atoms): 233 s on 16 vCPUs (Intel Xeon 6975P-C).", "RPBE single point, with a search for lower electronic states, in the DFT code, 5 runs (128 to 147 atoms): 17 to 44 s each on one H100.", "PBEsol single point, with a search for lower electronic states, in the DFT code, 4 runs (146 to 147 atoms): 32 to 83 s each on one H100.", "RPBE single point, with a search for lower electronic states, in the DFT code (146 atoms): 21 s on one H200.", "r²SCAN relaxation (146 atoms): 26 s on one H200.", "r²SCAN relaxation, 5 runs (145 to 147 atoms): 1,237 to 6,684 s each on 16 vCPUs (Intel Xeon, Intel Xeon 6975P-C, Intel Xeon Platinum 8124M).", "r²SCAN relaxation, 6 runs (146 to 147 atoms): 33 to 65 s each on one H100.", "r²SCAN single point, with a search for lower electronic states, in the DFT code, 2 runs (147 atoms): 60 to 77 s each on one H100."]}